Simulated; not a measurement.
{"subject": "Segregation of O to the coincidence interface of Cu(111) with Si-terminated 3C-SiC(111)", "series": ["Guests at the coincidence interface of Cu(111) with Si-terminated 3C-SiC(111), in which the guest changes", "O at the interfaces of Cu (fcc), in which the other material or the faces that meet changes"], "method": "Plane-wave PAW r²SCAN, at a cutoff of 540 eV, with no spin–orbit coupling, zero-point energy or entropy. The periodic cell has 163 sites and one guest for every 0.72 nm² of the interface, 9.1 Å from its images. Its size is fixed, and its second interface, whose atoms are held, is 14.4 Å away across the Cu. The learned potential PET-MAD proposed forms at the interface from 68 starts. r²SCAN relaxed 7 of those forms, mostly the likeliest to be lowest. The perfect crystal, in a cell of 108 sites, was searched likewise. The starts had the guest both on sites and in holes, and an atom that it replaces goes to the perfect crystal. A guest beside a vacancy wasn't tried, and a large one may lie lower there. Nor was it tried on the sites of the SiC or inside that, where it may lie lower. Relaxations ran to 0.015 eV/Å, looser than the program's default, on 6 k-points with a Gaussian smearing of 0.25 eV. Each energy is a single point on 34 k-points, at a smearing of 0.15 eV, with a search for lower electronic states, extrapolated to no smearing. In those the program solves a few k-points and interpolates to the rest, which isn't its default, and the search's trials take a coarser mesh. The other cells' meshes are about as dense. The other methods are such single points on r²SCAN's lowest structures, scaled to their own volume of Cu: PBEsol (510 eV, lengths × 0.9964) and RPBE (510 eV, lengths × 1.0269). Neighbours are an element's atoms up to 1.25 times as far as its nearest. A segregation energy is a form's energy less that of the guest's lowest form in the perfect crystal, so a negative one means that the interface binds it. Whether the guest would dissolve or precipitate isn't tested.", "known_errors": "In our tests on 6 cases at interfaces, twice the area moved the lowest segregation energy by 0.04 eV on average (8% of the mean size, and at most 0.11 eV), and the change in the work of separation by 0.07 eV on average (8% of the mean size, and at most 0.18 eV). Harder searches on other potentials found a form over 0.05 eV lower, in the bulk or at the interface, in none of 20 random cases, and on the faces in 4 of 20. None of those tests had a compound wire or SiO2. ", "lab_check": "Too few measurements could be compared to pass or fail our segregation energies at interfaces. Against the only one, a loosely measured enthalpy at Al's interface with Al₂O₃, r²SCAN bound the guest too weakly, by 57% of the measured size.", "clean_interface": {"method": "r²SCAN", "surface_cells_of_wire_and_partner": [13, 9], "angle_between_their_shortest_lattice_vectors_deg": 13.9, "wire_strain_percent": 0, "partner_principal_strains_percent": [-1.4, -1.4], "wire_thickness_A": 14.4, "partner_thickness_A": 10.3, "wire_atoms_in_a_full_layer": 13, "wire_atoms_added_at_the_interface": 0, "wires_outer_layers": [{"atoms": 13, "spacing_from_the_partners_first_layer_A": 2.2}], "pairs_across_the_interface": {"Cu-C": {"shortest_A": 2.81}, "Cu-Si": {"shortest_A": 2.33, "within_2.92_A": {"pairs_per_nm2": 26.4, "mean_A": 2.55}}}, "work_of_separation_J_m2": 3.3, "work_of_parting_one_layer_within_the_wire_J_m2": 2.95, "found_by": "learned potentials' searches over translations and the number of the wire's atoms, with the lowest forms relaxed in r²SCAN. The orientation and termination were chosen, and the interface was kept sharp."}, "in_the_perfect_crystal": [{"form": "interstitial", "r²SCAN": {"nearest_site_of_the_clean_cell_A": 1.79, "guest_to_neighbours_A": {"Cu": [1.96, 1.96, 1.96, 1.96, 1.97, 1.97]}, "guest_Voronoi_volume_A3": 7.6, "largest_move_of_the_host_A": 0.18, "guest_Bader_charge_e": -1.17, "guest_Hirshfeld_moment_muB": 0.0}, "PBEsol": {"guest_Hirshfeld_moment_muB": 0.0}, "RPBE": {"guest_Hirshfeld_moment_muB": 0.0}}, {"form": "in place of Cu", "r²SCAN": {"site_without_the_guest": {"neighbours": "12 Cu at a mean 2.53 Å", "Voronoi_volume_A3": 11.4}, "guest_off_that_site_A": 0.98, "guest_to_neighbours_A": {"Cu": [2.0, 2.0, 2.0, 2.01]}, "guest_Voronoi_volume_A3": 10.8, "largest_move_of_the_host_A": 0.07, "guest_Bader_charge_e": -1.06, "guest_Hirshfeld_moment_muB": 0.0, "above_the_lowest_eV": 0.28}}], "at_the_interface": [{"form": "interstitial, 0.3 Å from the plane", "such_places_per_nm2": 1.39, "r²SCAN": {"nearest_site_of_the_clean_cell_A": 1.4, "guest_to_neighbours_A": {"Si": [1.64], "Cu": [1.92, 1.92, 1.92]}, "guest_Voronoi_volume_A3": 9.4, "largest_move_of_the_host_A": 0.3, "guest_Bader_charge_e": -1.44, "guest_Hirshfeld_moment_muB": 0.0, "segregation_energy_eV": -2.67}, "PBEsol": {"guest_Hirshfeld_moment_muB": 0.0}, "RPBE": {"guest_Hirshfeld_moment_muB": 0.0}}, {"form": "in place of Cu, 0.5 Å from the plane", "such_places_per_nm2": 4.17, "r²SCAN": {"site_without_the_guest": {"neighbours": "1 Si at a mean 2.38 Å, 9 Cu at a mean 2.53 Å and 3 C at a mean 3.47 Å", "Voronoi_volume_A3": 12.3}, "guest_off_that_site_A": 1.08, "guest_to_neighbours_A": {"Si": [1.65], "Cu": [1.96, 2.08]}, "guest_Voronoi_volume_A3": 12.2, "largest_move_of_the_host_A": 0.27, "guest_Bader_charge_e": -1.44, "guest_Hirshfeld_moment_muB": 0.0, "segregation_energy_eV": -2.55}}, {"form": "in place of Cu, 0.5 Å from the plane", "such_places_per_nm2": 4.17, "r²SCAN": {"site_without_the_guest": {"neighbours": "1 Si at a mean 2.39 Å, 9 Cu at a mean 2.53 Å and 4 C at a mean 3.61 Å", "Voronoi_volume_A3": 12.3}, "guest_off_that_site_A": 1.11, "guest_to_neighbours_A": {"Si": [1.65], "Cu": [2.0, 2.03]}, "guest_Voronoi_volume_A3": 12.2, "largest_move_of_the_host_A": 0.39, "guest_Bader_charge_e": -1.44, "guest_Hirshfeld_moment_muB": 0.0, "segregation_energy_eV": -2.51}}, {"form": "interstitial, 0.3 Å from the plane", "such_places_per_nm2": 4.17, "r²SCAN": {"nearest_site_of_the_clean_cell_A": 1.24, "guest_to_neighbours_A": {"Si": [1.64], "Cu": [1.89, 1.92, 1.99]}, "guest_Voronoi_volume_A3": 9.5, "largest_move_of_the_host_A": 0.72, "guest_Bader_charge_e": -1.44, "guest_Hirshfeld_moment_muB": 0.0, "segregation_energy_eV": -2.44}}, {"form": "interstitial, 0.3 Å from the plane", "such_places_per_nm2": 4.17, "r²SCAN": {"nearest_site_of_the_clean_cell_A": 1.3, "guest_to_neighbours_A": {"Si": [1.64], "Cu": [1.87, 1.94, 1.99]}, "guest_Voronoi_volume_A3": 9.5, "largest_move_of_the_host_A": 0.62, "guest_Bader_charge_e": -1.44, "guest_Hirshfeld_moment_muB": 0.0, "segregation_energy_eV": -2.44}}, {"form": "in place of Cu, 0.4 Å from the plane (the roomiest site)", "such_places_per_nm2": 4.17, "r²SCAN": {"site_without_the_guest": {"neighbours": "9 Cu at a mean 2.54 Å, 3 Si at a mean 2.83 Å and 3 C at a mean 3.37 Å", "Voronoi_volume_A3": 12.4}, "guest_off_that_site_A": 1.49, "guest_to_neighbours_A": {"Si": [1.64], "Cu": [1.94, 1.95]}, "guest_Voronoi_volume_A3": 12.2, "largest_move_of_the_host_A": 0.38, "guest_Bader_charge_e": -1.44, "guest_Hirshfeld_moment_muB": 0.0, "segregation_energy_eV": -2.43}}], "lowest_form": {"segregation_energy_eV": {"r²SCAN": -2.67, "PBEsol": -2.43, "RPBE": -2.52}, "agreement": "The methods agree on the sign. In r²SCAN, PBEsol and RPBE the interface binds the guest. They span 0.24 eV, or 9% of the largest."}, "cohesion": {"method": "The cell is parted between its two materials by 13 Å of vacuum, with a dipole correction, and relaxed. The change in the work of separation is the guest's energy on the faces less that in its lowest form at the interface (Rice and Wang's measure), so a positive one strengthens it and a negative one embrittles it. This is ideal brittle parting, with no plasticity, and it matters only as far as the guest gathers there. r²SCAN relaxed 6 of the potential's forms on the faces. The two materials stay joined at the cell's second interface.", "lab_check": "This sort missed its lab check, of the sign of a guest's effect on adhesion. With the guest in the lowest form that counted on either face, r²SCAN (in some cases r²SCAN+rVV10) had the right sign in 12 of 13 cases where it lowers a measured adhesion, and in 6 of 11 where it raises one (3 of 11 before we found values on oxides' faces unsound, and stopped counting them). With the guest kept on the wire's face those were 9 of 13 and 9 of 11. Most of the measurements are loose, and a bare face can be far more reactive than a real one.", "doubts": ["Some of these results are doubtful; see the notes after them."], "with_the_guest_on_the_face_of_the_wire": {"form": "added, 1.1 Å beyond the outermost plane of the face of Cu", "r²SCAN": {"guest_to_neighbours_A": {"Cu": [1.87, 1.87, 1.87]}, "largest_move_of_the_host_A": 0.14, "guest_Bader_charge_e": -1.01, "guest_Hirshfeld_moment_muB": 0.0, "change_in_work_function_eV": 0.27, "segregation_energy_eV": -1.86}, "PBEsol": {"guest_Hirshfeld_moment_muB": 0.0}, "RPBE": {"guest_Hirshfeld_moment_muB": 0.0}, "change_in_work_of_separation_eV_per_guest": {"r²SCAN": 0.81, "PBEsol": 0.43, "RPBE": 0.71}, "at_this_coverage": {"r²SCAN": {"J_m2": 0.18, "percent_of_the_clean_work": 5.5}}, "agreement": "The methods agree on the sign. In r²SCAN, PBEsol and RPBE it raises the work of this parting, which isn't the easiest. They span 0.38 eV, or 47% of the largest."}, "with_the_guest_on_the_face_of_the_other_material": {"form": "added, 1.2 Å beyond the outermost plane of the face of SiC", "r²SCAN": {"guest_to_neighbours_A": {"Si": [1.75, 1.77], "C": [2.41, 2.8, 2.81]}, "largest_move_of_the_host_A": 0.3, "guest_Bader_charge_e": -1.61, "guest_Hirshfeld_moment_muB": 0.05, "change_in_work_function_eV": -0.82, "segregation_energy_eV": -4.12}, "PBEsol": {"guest_Hirshfeld_moment_muB": 0.06}, "RPBE": {"guest_Hirshfeld_moment_muB": 0.05}, "change_in_work_of_separation_eV_per_guest": {"r²SCAN": -1.45, "PBEsol": -2.15, "RPBE": -1.53}, "at_this_coverage": {"r²SCAN": {"J_m2": -0.32, "percent_of_the_clean_work": -9.8}}, "agreement": "The methods agree on the sign. In r²SCAN, PBEsol and RPBE it lowers the work of separation of the interface. They span 0.70 eV, or 33% of the largest."}, "notes_on_the_results": {"doubts": ["In r²SCAN, PBEsol and RPBE, on the faces, the cell without the guest is magnetic, and the guest can change its moments.", "The clean Cu parts more easily within itself, so this isn't where the joint would break, and its own atoms may also gain by staying on the other face."]}}, "structure": {"about": "The lowest form at the interface, relaxed in r²SCAN, in Å, from the guest outwards. The interface is normal to z.", "cell": [[8.849, 2.189, 0.0], [-6.32, 6.568, 0.0], [0.0, 0.0, 24.691]], "atoms": "O 0.00 0.00 0.00; Si -0.01 0.00 1.63; Cu -1.45 -0.85 -0.93; Cu 0.01 1.69 -0.92; Cu 1.47 -0.84 -0.92; C 1.27 1.22 2.12; C 0.41 -1.72 2.12; C -1.70 0.50 2.12; Cu 0.01 0.00 -2.94; Cu -2.53 1.51 -0.87; Cu -0.03 -2.95 -0.86; Cu 2.58 1.44 -0.86; Si 2.09 -2.18 1.42; Si 0.83 2.90 1.42; Si -2.94 -0.73 1.42; Si 2.96 0.74 1.42; Si -0.85 -2.94 1.42; Si -2.13 2.20 1.41; Cu -2.54 0.02 -2.95; Cu -1.27 2.21 -2.94; Cu 1.26 -2.21 -2.94; Cu 1.30 2.19 -2.94; Cu -1.27 -2.22 -2.94; Cu 2.56 0.00 -2.94; Cu -3.80 -0.69 -0.82; Cu 1.31 3.65 -0.82; Cu 2.51 -2.96 -0.82; Cu -2.53 -2.98 -0.71; Cu -1.30 3.69 -0.71; Cu 3.86 -0.71 -0.72; C 3.36 -0.97 2.07; C -0.85 3.40 2.07; C -2.53 -2.43 2.07; Si 1.27 1.22 4.00; Si 0.41 -1.72 4.00; Si -1.71 0.49 4.00; C 1.68 -0.49 4.61; C -0.43 1.70 4.61; C -1.28 -1.22 4.61; C -4.63 -0.24 2.08; C -3.81 2.68 2.08; Cu -0.01 -1.46 -4.98; Cu -1.26 0.74 -4.99; Cu 1.28 0.72 -4.98; Cu 3.79 -2.18 -2.88; Cu -3.79 2.20 -2.96; Si 3.36 -0.97 3.98; Si -0.85 3.40 3.98; Si -2.54 -2.44 3.98; Cu -5.05 1.46 -0.93; Si 5.05 -1.46 1.42; Si -5.06 1.46 1.41; Cu 0.01 2.92 -4.98; Cu -2.53 -1.46 -4.98; Cu 2.53 -1.47 -4.98; C 2.53 2.43 4.61; C 0.83 -3.42 4.61; C -3.39 0.98 4.61; Cu 5.08 0.00 -2.88; Cu -5.04 0.00 -2.96; Si -4.64 -0.24 3.97; Si -3.80 2.68 3.97; Cu -2.53 2.94 -4.98; Cu -1.28 -3.66 -4.98; Cu 3.81 0.72 -4.98; Cu -3.78 0.74 -5.00; Cu 1.26 -3.65 -5.00; Cu 2.54 2.91 -5.00; C 4.63 0.24 4.60; C 3.78 -2.68 4.60; Si 1.68 -0.49 6.51; Si -0.43 1.70 6.51; Si -1.28 -1.22 6.51; C -0.01 0.00 7.14; Cu 1.26 -0.74 -7.04; Cu 0.01 1.46 -7.04; Cu -1.27 -0.72 -7.04; Cu 5.06 -1.46 -4.94; Cu 6.32 -2.21 -2.88; Cu -6.32 2.18 -2.96; C -6.75 1.93 2.08; Si 2.52 2.43 6.50; Si 0.83 -3.41 6.50; Si -3.38 0.97 6.50; Cu -0.02 -2.92 -7.04; Cu 2.54 1.45 -7.04; Cu -2.52 1.47 -7.04; C 2.94 0.73 7.12; C -2.12 2.18 7.12; C -0.85 -2.92 7.12; C 0.84 2.92 7.12; C 2.10 -2.20 7.12; C -2.96 -0.73 7.12; Si 4.62 0.24 6.50; Si 3.78 -2.68 6.50; Cu 3.79 -0.74 -7.02; Cu -1.26 3.65 -7.03; Cu -2.54 -2.92 -7.02; Cu 1.27 3.64 -7.04; Cu 2.52 -2.92 -7.04; Cu -3.79 -0.73 -7.04; Si -6.75 1.94 3.97; C 6.73 -1.95 4.60; Cu -5.06 1.46 -7.04; C 5.05 -1.46 7.11; C -5.06 1.46 7.12; Si -0.01 0.00 9.04; Cu 0.00 0.00 -9.11; Cu 2.52 -0.01 -9.09; Cu -1.28 -2.18 -9.09; Cu -1.26 2.19 -9.09; Cu 1.25 -2.19 -9.09; Cu 1.27 2.18 -9.09; Cu -2.53 0.02 -9.09; Si 2.94 0.72 9.02; Si -2.11 2.19 9.02; Si -0.86 -2.92 9.02; Si 0.84 2.92 9.03; Si 2.10 -2.20 9.03; Si -2.97 -0.73 9.03; Si 6.73 -1.95 6.50; C 1.25 1.22 9.66; C 0.42 -1.71 9.66; C -1.70 0.48 9.66; Cu 3.79 -2.19 -9.07; Cu -3.80 2.19 -9.09; C 3.36 -0.98 9.59; C -0.84 3.40 9.59; C -2.54 -2.43 9.59; Cu 5.05 0.00 -9.07; Cu -5.06 0.00 -9.09; Si -5.06 1.46 9.00; Si 5.05 -1.46 9.03; C -3.80 2.65 9.64; C -4.66 -0.24 9.64; Cu 1.27 0.70 -11.17; Cu -0.03 -1.46 -11.17; Cu -1.26 0.75 -11.17; Cu 6.32 -2.19 -9.07; Cu -6.33 2.19 -9.09; Cu 2.50 -1.49 -11.14; Cu 0.03 2.92 -11.14; Cu -2.55 -1.43 -11.14; Cu 1.23 -0.80 11.45; Cu 0.06 1.47 11.45; Cu -1.32 -0.68 11.45; Cu 3.78 0.71 -11.13; Cu -1.28 -3.63 -11.13; Cu -2.52 2.92 -11.13; Cu 2.53 2.91 -11.14; Cu 1.24 -3.66 -11.14; Cu -3.80 0.75 -11.14; Cu 2.47 1.44 11.46; Cu 0.00 -2.87 11.46; Cu -2.49 1.43 11.46; C -6.74 1.96 9.64; Cu 3.73 -0.81 11.54; Cu -1.18 3.63 11.54; Cu -2.57 -2.83 11.54; Cu 1.33 3.74 11.52; Cu 2.56 -3.03 11.52; Cu -3.92 -0.72 11.52; Cu 5.05 -1.46 -11.12; Cu -5.06 1.46 11.47"}, "run_times": ["relaxations with the learned potential PET-MAD, which propose the guest's sites, 3 runs (108 to 163 atoms): 90 to 331 s each on 16 vCPUs (AMD EPYC, Intel Xeon).", "r²SCAN relaxation, 5 runs (108 to 163 atoms): 102 to 279 s each on 8 vCPUs (AMD EPYC).", "r²SCAN single point, with a search for lower electronic states, in the DFT code, 12 runs (108 to 164 atoms): 39 to 127 s each on one H200.", "PBEsol stresses of the perfect crystal, for its lattice, in the DFT code (1 atoms): 4 s on 16 vCPUs (AMD EPYC).", "PBEsol single point, with a search for lower electronic states, in the DFT code, 8 runs (108 to 164 atoms): 24 to 97 s each on one H200.", "RPBE stresses of the perfect crystal, for its lattice, in the DFT code (1 atoms): 5 s on 16 vCPUs (AMD EPYC).", "RPBE single point, with a search for lower electronic states, in the DFT code, 7 runs (108 to 164 atoms): 30 to 100 s each on one H200.", "r²SCAN relaxation, 7 runs (163 to 164 atoms): 116 to 150 s each on 16 vCPUs (AMD EPYC).", "r²SCAN relaxation, 12 runs (163 to 164 atoms): 12 to 74 s each on one H200.", "r²SCAN single point, with a search for lower electronic states, in the DFT code (163 atoms): 608 s on 16 vCPUs (AMD EPYC).", "r²SCAN relaxation (164 atoms): 24 s on one H100.", "r²SCAN single point, with a search for lower electronic states, in the DFT code, 3 runs (164 atoms): 110 to 121 s each on one H100.", "RPBE single point, with a search for lower electronic states, in the DFT code (164 atoms): 97 s on one H100."]}